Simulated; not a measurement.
{"formula": "Tl6MgCl8", "space_group": "Fm-3m", "property": "refractive index and optical absorption", "method": {"name": "r²SCAN+rVV10 by independent particles, moved to HSE06's gap, without excitons, local fields, phonons or spin–orbit coupling", "program": "dft", "known_error": "In our tests on 54 crystals with direct gaps over 1.2 eV, it missed the refractive index measured below the gap by 3% on average, while Abbe numbers were about a quarter too high, and absorption near the edge was often only half the measured."}, "notes": ["The onsets share the error of HSE06's gap. In our tests on ten halides of Tl or Pb, HSE06 without spin–orbit coupling missed the measured gap by 0.3 eV on average, either way.", "In our tests on five halides of Tl or Pb, HSE06's gap with the coupling was 0.4 to 1.0 eV narrower than the measured one.", "The remaining notes are on the crystal's structure and ground state.", "Without spin–orbit coupling, the gap in r²SCAN+rVV10 of a halide of Tl or Pb is typically about 10% too narrow.", "With spin–orbit coupling a gap in r²SCAN+rVV10 is usually too narrow, so it needn't be nearer the real one than the gap without."], "caution": "Some of these results are doubtful; see the notes after them.", "values": {"refractive_index_at_long_wavelengths": 1.95, "electronic_permittivity": 3.81, "refractive_index_at_589_nm": 2.02, "abbe_number": 18, "onset_of_direct_absorption_at_1_per_μm_eV": 3.42, "onset_above_band_gap_eV": 0.07, "onset_of_direct_absorption_at_10_per_μm_eV": 4.14, "direct_absorption_at_589_nm_per_μm": 0, "efficiency_of_an_ideal_solar_cell_0.5_μm_thick_by_direct_absorption_percent": 1.5}, "structure": {"cell": {"a": 12.543}, "sites": [["Tl", "24d", 0, 0.25, 0.25], ["Mg", "4a", 0, 0, 0], ["Cl", "8c", 0.25, 0.25, 0.25], ["Cl", "24e", 0.203, 0, 0]], "relaxed_in": "r²SCAN+rVV10", "starting_structure": "a calculated one, made by putting other elements into a structure from the Materials Project or the Crystallography Open Database and relaxing it with the learned potential PET-OMat"}, "ground_state": {"method": "r²SCAN+rVV10", "program": "dft", "energy_above_hull_meV_per_atom": 58, "magnetic_order": "none"}, "notes_on_the_results": {"notes": ["Every transition is moved up by 0.49 eV, which makes the least direct gap 3.35 eV, as in HSE06. That is also its band gap.", "The transition across r²SCAN+rVV10's least direct gap, at Γ, is allowed: its Kane energy 2|p|²/m is 2.73 eV, as a mean over polarisations. That is summed over the 3 transitions within about 0.03 eV of the lowest.", "Up to 10 eV, the mean ε₂, smoothed by 0.1 eV, has peaks of 1.5 at 4.5 eV and 6.9 at 6.4 eV.", "Spin–orbit coupling, which is left out, narrows the least direct gap by 0.21 eV, and may move the onsets by as much.", "The remaining notes are on the crystal's structure and ground state.", "Another structure of this formula, one from Alexandria in space group R-3, lies 30 meV per atom below the crystal."]}, "run_times": {"this_property": ["HSE06 single point with band energies (15 atoms, 3×3×3 k-mesh, bands at 1 k-point): 9 s on 16 vCPUs (AMD EPYC).", "r²SCAN+rVV10 single point with independent-particle optics (15 atoms, 4×4×4 k-mesh, 157 bands, k·p interpolation between the k-points): 63 s on 4 vCPUs (Intel Xeon).", "r²SCAN+rVV10 single point with independent-particle optics (15 atoms, 4×4×4 k-mesh, 1 k-point for the optics, 35 empty bands): 45 s on 4 vCPUs (Intel Xeon).", "Together these used 9.6 vCPU-minutes."]}}